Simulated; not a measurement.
{"formula": "MgPH", "space_group": "C2", "property": "spin–orbit splittings at the band edges", "method": {"name": "r²SCAN with spin–orbit coupling", "program": "dft", "known_error": "In our tests on 11 semiconductors with no atom heavier than tellurium, r²SCAN's split-off energies were typically 5% under the measured ones (in Carrier and Wei, arXiv:cond-mat/0403409), while its gaps are usually too narrow, and its spin splittings have had only one test against measurement (Sakano et al., arXiv:1205.3005)."}, "notes": ["The bands, and so the gap, were made self-consistent with spin–orbit coupling, with no atom moved.", "Coordinates of k are in the reciprocal axes of the conventional cell.", "The remaining notes are on the crystal's structure and ground state.", "The gap in r²SCAN is typically 20 to 30% too narrow, by our tests."], "structure": {"cell": {"a": 7.023, "b": 4.036, "c": 7.796, "beta": 109.55}, "sites": [["Mg", "4c", 0.1098, 0, 0.3459], ["P", "2a", 0, 0.8889, 0], ["P", "2b", 0, 0.4968, 0.5], ["H", "4c", 0.1507, 0.6473, 0.0122]], "relaxed_in": "r²SCAN", "starting_structure": "a calculated one from the Open Quantum Materials Database"}, "values": {"r²SCAN_gap_without_the_coupling_eV": 2.5, "r²SCAN_gap_with_the_coupling_eV": 2.49, "valence_top_at": "near k = (0, 0, 0.33)", "conduction_bottom_at": "zone-boundary point k = (0.5, 0.5, −0.5)", "valence_spin_splitting_meV": 3, "valence_spin_splitting_coefficient_α_eV_Å": "under 0.05", "conduction_spin_splitting_meV": 0, "conduction_spin_splitting_coefficient_α_eV_Å": "under 0.05"}, "ground_state": {"method": "r²SCAN", "program": "dft", "energy_above_hull_meV_per_atom": 27, "magnetic_order": "none"}, "notes_on_the_results": {"notes": ["Without the coupling, neither edge is a threefold level that lies clear of the other bands, so no split-off energy is given.", "Spins at the valence edge: the band's two branches lie 3.3 meV apart. The edge lies 0.143 Å⁻¹ from the zone-boundary point k = (0, 0, 0.5), where time reversal makes them meet, and under 1 meV higher than the band there. Near that point they have no splitting that is linear in k, or one with a coefficient under 0.05 eV Å. The fit gives about 0.017, which is too small to be resolved here.", "Spins at the conduction edge: the band's two branches lie within 1 meV of each other. Near the zone-boundary point k = (0.5, 0.5, −0.5) they have no splitting that is linear in k, or one with a coefficient under 0.05 eV Å. The fit gives about 0.007, which is too small to be resolved here."]}, "run_times": {"this_property": ["r²SCAN+SOC single point with band energies (6 atoms, 100 k-points, with a search for the band edges over many further k-points): 11 s on 16 vCPUs (Intel Xeon)."]}}